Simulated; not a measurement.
{"formula": "CaEuTe2", "space_group": "R-3m", "property": "electric field gradients and quadrupole couplings", "method": {"name": "r²SCAN+rVV10", "program": "dft", "known_error": "In our tests on 74 crystals, none a known magnet or with a U, 83 quadrupole couplings lay typically 10% from the measured ones, but small ones can be far off, and in four salts with nearly degenerate d orbitals Fe's Mössbauer splittings were mostly 1.6 to 3 times too large."}, "notes": ["The gradients are for atoms at rest. Vzz is the tensor's principal value of largest size. A coupling is the size of eQVzz/h, for the isotope's tabulated quadrupole moment Q (Stone, IAEA, INDC(NDS)-0833, 2021).", "Spin–orbit coupling is left out, which can move the gradients at and beside Eu and Te. In our tests it moved some heavy elements' by next to nothing, and Bi's in Bi₂Se₃ by over half.", "We haven't compared a gradient at Eu with measurement, so the known error doesn't cover it.", "The gradients are those of the magnetic state, whose order, uneven filling of the orbitals or slight distortion can give a site a gradient or an asymmetry that the structure's symmetry forbids. Where it makes a site's atoms differ, the largest is given. An NQR line leaves out the hyperfine field of that order, which would split it.", "The remaining notes are on the crystal's structure and ground state.", "r²SCAN can make the volume of a compound of divalent Eu 5% too small."], "caution": "Some of these results are doubtful; see the notes after them.", "values": {"sites": {"Ca": {"Vzz_1e21_V_per_m2": 0.09, "asymmetry": 0.0, "Vzz_axis": "along c", "isotope": "43Ca", "quadrupole_coupling_size_MHz": 0.089, "highest_NQR_line_MHz": 0.019}, "Eu": {"Vzz_1e21_V_per_m2": -0.39, "asymmetry": 0.0, "isotope": "151Eu", "quadrupole_coupling_size_MHz": 8.56, "highest_NQR_line_MHz": 2.57}, "Te": {"Vzz_1e21_V_per_m2": -0.2, "asymmetry": 0.0}}}, "structure": {"cell": {"a": 4.55, "c": 22.297}, "sites": [["Ca", "3a", 0, 0, 0], ["Eu", "3b", 0, 0, 0.5], ["Te", "6c", 0, 0, 0.2526]], "relaxed_in": "r²SCAN+rVV10", "starting_structure": "a calculated one from the Alexandria database"}, "ground_state": {"method": "r²SCAN+rVV10", "program": "dft", "energy_above_hull_meV_per_atom": 7, "magnetic_order": "ferromagnetic", "kind_of_order_is_decided_in_this_method": false}, "notes_on_the_results": {"notes": ["At Eu and Te, a coarser mesh of k-points may change the gradient by up to a quarter, or by 0.04 × 10²¹ V/m² where it is small.", "The remaining notes are on the crystal's structure and ground state.", "The magnetic order is undecided, since the lowest states are too close to rank with confidence.", "r²SCAN puts europium's filled 4f states too high, which often closes a gap, and then makes its magnetic order unreliable. In that functional the crystal's electrons nearly fill whole bands, so the real one may well be a semiconductor.", "Spin–orbit coupling takes the ground state's density of states at the Fermi level from 0.11 to 1.06 per eV per atom. So large a change may come from a sharp peak, and is then unreliable.", "r²SCAN+rVV10 can choose the wrong magnetic order in a metal."]}, "run_times": {"this_property": ["r²SCAN+rVV10 single point with electric field gradients, 2 runs (4 atoms, spin-polarised): 55 s (8,000 k-points) and 70 s (2,916 k-points) on 16 vCPUs."]}}